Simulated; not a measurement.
{"formula": "SrCaSn6", "space_group": "R-3m", "property": "optical response and colour of a metal", "method": {"name": "r²SCAN", "program": "dft", "known_error": "In our tests on 21 metals, its reflectance near 633 nm missed the measured one by 4 percentage points in the median, but by 19 to 28 in copper, TiN and AuAl₂, and in an earlier test by 38 in VN."}, "notes": ["The spectrum is that of independent particles, without local fields or spin–orbit coupling. The free electrons' damping isn't calculated, but taken as 0.1 eV. The transitions between bands are smeared by 0.1 eV, and their lifetimes, which would smooth peaks and dips, are left out.", "A reflectance is a flat surface's at normal incidence, and the colour is that of its mirror reflection in daylight. They and ε are means over polarisations. The film is free-standing and has that mean ε, and the sunlight is AM1.5G. The sphere is far smaller than the wavelength, and a value for a range is a mean over photon energy.", "The lowest plasmon is taken as the first energy at which ε₁ rises through zero with an ε₂ under 2, or under 5 if that zero is sharp. The strongest peak of energy loss can lie far higher. Over 8 eV ε₁ often grazes zero, so the plasmon can be many eV wide, and another zero could have counted. Its energy hasn't been tested against measurement.", "The remaining notes are on the crystal's structure and ground state.", "r²SCAN puts grey tin, the reference for Sn, about 0.1 eV per atom too far below white tin, the metal (against the real difference in Mehl et al., arXiv:2010.07168). So a metal's formation energy can be about 0.1 eV too high for each Sn atom, as our fit to measured intermetallics also finds, with a wide scatter. That changes its energy above the hull only where elemental Sn is a competing phase."], "values": {"unscreened_plasma_energy_of_free_electrons_eV": 3.37, "least_unscreened_plasma_energy_over_polarisations_eV": 3.32, "polarisation_of_plasmon_and_onset": "none, as they are those of the mean ε", "lowest_plasmon_eV": 12.72, "interband_onset_eV": null, "reflectance_percent": {"450 nm": 70, "550 nm": 71, "633 nm": 72, "650 nm": 72}, "permittivity_at_633_nm": {"ε1": -18, "ε2": 30}, "interband_ε2": {"0.5 eV": 82, "0.75 eV": 68, "1 eV": 69, "1.25 eV": 59, "1.5 eV": 46, "2 eV": 28, "3 eV": 10, "5 eV": 5.3}, "plasmonic_quality_−ε1/ε2_at_633_nm": 0.62, "colour_CIELAB": {"L*": 88, "a*": 0, "b*": 1, "C*": 1}, "sunlight_absorbed_by_an_opaque_piece_percent": 29, "daylight_through_a_10_nm_film_percent": 16, "width_of_hyperbolic_range_eV": 0.0, "absorption_of_a_small_sphere_in_water_um2_per_um3": {"400 to 700 nm": 12, "700 to 1350 nm": 2.8}, "mean_interband_ε2_from_800_to_2500_nm": 63}, "structure": {"cell": {"a": 6.802, "c": 34.374}, "sites": [["Sr", "6c", 0, 0, 0.2009], ["Ca", "6c", 0, 0, 0.3617], ["Sn", "18h", 0.1494, 0.8506, 0.954], ["Sn", "18h", 0.1547, 0.8453, 0.5489]], "relaxed_in": "r²SCAN", "starting_structure": "a calculated one, made by putting other elements into a structure from the Materials Project or the Crystallography Open Database and relaxing it with the learned potential PET-OMat"}, "ground_state": {"method": "r²SCAN", "program": "dft", "energy_above_hull_meV_per_atom": 73, "magnetic_order": "none"}, "notes_on_the_results": {"notes": ["The free electrons' plasma energy is 3.37 eV (3.4 across c and 3.3 along c). The mean ε₁ first rises through zero at 0.60 eV, but with an ε₂ of 74 that is too damped to count as a plasmon. The lowest zero that is sharp, or has little loss, is the plasmon at 12.72 eV.", "The mean ε₂ of the transitions between bands is already over 1 at 0.3 eV, the lowest energy that is looked at, so no onset is given. A clear window, in which it stays under 1 just above the plasmon, is looked for only where the plasmon lies under 5 eV.", "At 633 nm, depending on the polarisation, it reflects 71% across c and 75% along c, a contrast of 3 points by the unrounded values.", "The absorption of a small sphere of it in water has no strong, clear peak between 0.5 and 5 eV, but rises to 94 μm² per μm³ by 5 eV. The sphere's plasmon needs ε₁ near −3.5 and a small ε₂."]}, "run_times": {"this_property": ["r²SCAN single point with independent-particle optics (16 atoms, 196 k-points, 250 bands, k·p interpolation between the k-points): 56 s on 16 vCPUs (Intel Xeon)."]}}